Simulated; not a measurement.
{"material": "amorphous Al₀.₉Mg₀.₁O₁.₂₄N₀.₁₄ on GaN", "family": "amorphous insulators on GaN and silicon carbide", "design": {"channel": "GaN", "host": "Al", "guest": "Mg", "share": 0.1, "nitrogen": 0.1}, "what": "one periodic stack of amorphous Al₀.₉Mg₀.₁O₁.₂₄N₀.₁₄ and GaN(0001), with two interfaces", "formula": "Al51Ga120Mg6H18N129O78", "method": "Quenched from the melt with the learned potential PET-MAD, and partly relaxed in r²SCAN with the channel's inner planes held. The barriers use this stack's line-up, HSE06 edges for the channel, and dielectric-dependent PBE0 edges for the vibrating glass. The channel is two mirrored halves, whose backs are capped with hydrogen and face each other across a gap.", "check_against_measurements": {"summary": "Barriers for holes were compared with 18 photoemission values from three groups, mostly of simple oxides on GaN. A change of insulator within one group's values was 0.63 eV off, against 1.03 eV for predicting no change, but among the metal oxides alone it was hardly better than predicting no change. Barriers for electrons failed the same check (1.6 eV off, no better than no change), and oxynitrides, the interface's own dipole and the other properties are unchecked.", "properties": {"barrier for holes": {"bar": "missed, with an error in a change of 0.63 eV, where 0.5 was allowed and predicting no change gives 1.03", "least_change_taken_as_resolved": "0.65 eV"}}, "failed": {"barrier for electrons": "an error in a change of 1.63 eV, against a bar of 0.50 and 1.60 for predicting no change"}}, "known_limit": "Against 12 measured cases on GaN and SiC, ten of this method's conduction edges were within about 0.8 eV, as often high as low. MgO's was about 3 eV too low, and that of an oxide of Al and Ti 1.5 eV too high. So a change in the barrier for electrons between insulators was no better than predicting none.", "caveats": ["By our own rule, a cell is partly crystallised if its cations' strongest Bragg peak is over half a perfect crystal's. Glassy ones have 0.15 to 0.4 of it, and some lie between.", "The hybrid's gaps of these glasses can miss those of real films by about 2 eV either way. Silica's is 9.9 eV against a measured 8.9 (Afanas'ev and Stesmans, 2000), and MgO's barriers on GaN are 2.3 eV for holes and 0.1 for electrons, against a measured 1.2 and 2.8 (Supardan and colleagues, 2019)."], "against_photoemission": "This very pair wasn't compared. In the check's Al₂O₃ on GaN, the insulator's conduction edge over the channel's valence edge is 0.13 eV above the median of 3 series of measurements (whose values span 0.8 eV), and the barrier for holes is within 0.1 eV of the median of 2 series of measurements (whose values span 0.8 eV). Nitrogen moves the valence edge, and this design may miss by another amount.", "quench_ps": 14.1, "partly_crystallised": false, "strongest_bragg_peak_of_the_cations": 0.19, "barriers_ev": {"electrons": 2.508, "holes": 0.798}, "r2scan_gap_at_one_k_point_ev": 1.343, "largest_force_left_ev_angstrom": 0.042, "structure_from_learned_potential": {"lattice_angstrom": [[9.567, 5.524, 0.0], [-9.567, 5.524, 0.0], [0.0, 0.0, 45.702]], "sites_fractional": [["Ga", 0.0034, 0.5035, 0.6118], ["Ga", 0.1695, 0.8416, 0.6161], ["Ga", 0.9975, 0.9953, 0.6151], ["Ga", 0.1673, 0.3298, 0.6153], ["Ga", 0.3307, 0.6674, 0.6127], ["Ga", 0.3367, 0.1696, 0.613], ["Ga", 0.498, 0.5016, 0.6133], ["Ga", 0.667, 0.8298, 0.6133], ["Ga", 0.5017, 0.9979, 0.6115], ["Ga", 0.6728, 0.3368, 0.6132], ["Ga", 0.8346, 0.6632, 0.6123], ["Ga", 0.8333, 0.1685, 0.6162], ["N", 0.1691, 0.6741, 0.5998], ["N", 0.3357, 0.003, 0.5997], ["N", 0.1652, 0.1628, 0.6006], ["N", 0.3294, 0.4985, 0.6001], ["N", 0.5011, 0.8297, 0.5993], ["N", 0.5034, 0.3373, 0.6003], ["N", 0.666, 0.6637, 0.5992], ["N", 0.8329, 0.0002, 0.6012], ["N", 0.6685, 0.1676, 0.5997], ["N", 0.8376, 0.5013, 0.598], ["N", 0.0011, 0.8329, 0.6001], ["N", 0.0027, 0.333, 0.6007], ["Ga", 0.167, 0.6683, 0.5571], ["Ga", 0.3329, 0.9999, 0.557], ["Ga", 0.166, 0.1659, 0.5575], ["Ga", 0.3323, 0.4993, 0.5571], ["Ga", 0.5003, 0.8326, 0.5566], ["Ga", 0.5008, 0.334, 0.5571], ["Ga", 0.6665, 0.6662, 0.5567], ["Ga", 0.8336, 0.0005, 0.5578], ["Ga", 0.6678, 0.1673, 0.5571], ["Ga", 0.8339, 0.5003, 0.5562], ["Ga", 0.0007, 0.8336, 0.5574], ["Ga", 0.0004, 0.3327, 0.5576], ["N", 0.0, 0.5, 0.5431], ["N", 0.1667, 0.8333, 0.5431], ["N", 0.0, 0.0, 0.5431], ["N", 0.1667, 0.3333, 0.5431], ["N", 0.3333, 0.6667, 0.5431], ["N", 0.3333, 0.1667, 0.5431], ["N", 0.5, 0.5, 0.5431], ["N", 0.6667, 0.8333, 0.5431], ["N", 0.5, 0.0, 0.5431], ["N", 0.6667, 0.3333, 0.5431], ["N", 0.8333, 0.6667, 0.5431], ["N", 0.8333, 0.1667, 0.5431], ["Ga", 0.0, 0.5, 0.5003], ["Ga", 0.1667, 0.8333, 0.5003], ["Ga", 0.0, 0.0, 0.5003], ["Ga", 0.1667, 0.3333, 0.5003], ["Ga", 0.3333, 0.6667, 0.5003], ["Ga", 0.3333, 0.1667, 0.5003], ["Ga", 0.5, 0.5, 0.5003], ["Ga", 0.6667, 0.8333, 0.5003], ["Ga", 0.5, 0.0, 0.5003], ["Ga", 0.6667, 0.3333, 0.5003], ["Ga", 0.8333, 0.6667, 0.5003], ["Ga", 0.8333, 0.1667, 0.5003], ["N", 0.1667, 0.6667, 0.4863], ["N", 0.3333, 1.0, 0.4863], ["N", 0.1667, 0.1667, 0.4863], ["N", 0.3333, 0.5, 0.4863], ["N", 0.5, 0.8333, 0.4863], ["N", 0.5, 0.3333, 0.4863], ["N", 0.6667, 0.6667, 0.4863], ["N", 0.8333, 1.0, 0.4863], ["N", 0.6667, 0.1667, 0.4863], ["N", 0.8333, 0.5, 0.4863], ["N", 0.0, 0.8333, 0.4863], ["N", 1.0, 0.3333, 0.4863], ["Ga", 0.1667, 0.6667, 0.4434], ["Ga", 0.3333, 1.0, 0.4434], ["Ga", 0.1667, 0.1667, 0.4434], ["Ga", 0.3333, 0.5, 0.4434], ["Ga", 0.5, 0.8333, 0.4434], ["Ga", 0.5, 0.3333, 0.4434], ["Ga", 0.6667, 0.6667, 0.4434], ["Ga", 0.8333, 1.0, 0.4434], ["Ga", 0.6667, 0.1667, 0.4434], ["Ga", 0.8333, 0.5, 0.4434], ["Ga", 0.0, 0.8333, 0.4434], ["Ga", 1.0, 0.3333, 0.4434], ["N", 0.0, 0.5, 0.4294], ["N", 0.1667, 0.8333, 0.4294], ["N", 0.0, 0.0, 0.4294], ["N", 0.1667, 0.3333, 0.4294], ["N", 0.3333, 0.6667, 0.4294], ["N", 0.3333, 0.1667, 0.4294], ["N", 0.5, 0.5, 0.4294], ["N", 0.6667, 0.8333, 0.4294], ["N", 0.5, 0.0, 0.4294], ["N", 0.6667, 0.3333, 0.4294], ["N", 0.8333, 0.6667, 0.4294], ["N", 0.8333, 0.1667, 0.4294], ["Ga", 0.0, 0.5, 0.3866], ["Ga", 0.1667, 0.8333, 0.3866], ["Ga", 0.0, 0.0, 0.3866], ["Ga", 0.1667, 0.3333, 0.3866], ["Ga", 0.3333, 0.6667, 0.3866], ["Ga", 0.3333, 0.1667, 0.3866], ["Ga", 0.5, 0.5, 0.3866], ["Ga", 0.6667, 0.8333, 0.3866], ["Ga", 0.5, 0.0, 0.3866], ["Ga", 0.6667, 0.3333, 0.3866], ["Ga", 0.8333, 0.6667, 0.3866], ["Ga", 0.8333, 0.1667, 0.3866], ["N", 0.1667, 0.6667, 0.3726], ["N", 0.3333, 1.0, 0.3726], ["N", 0.1667, 0.1667, 0.3726], ["N", 0.3333, 0.5, 0.3726], ["N", 0.5, 0.8333, 0.3726], ["N", 0.5, 0.3333, 0.3726], ["N", 0.6667, 0.6667, 0.3726], ["N", 0.8333, 1.0, 0.3726], ["N", 0.6667, 0.1667, 0.3726], ["N", 0.8333, 0.5, 0.3726], ["N", 0.0, 0.8333, 0.3726], ["N", 1.0, 0.3333, 0.3726], ["H", 0.3333, 1.0, 0.3503], ["H", 0.1667, 0.1667, 0.3503], ["H", 0.3333, 0.5, 0.3503], ["H", 0.5, 0.8333, 0.3503], ["H", 0.6667, 0.6667, 0.3503], ["H", 0.6667, 0.1667, 0.3503], ["H", 0.8333, 0.5, 0.3503], ["H", 0.0, 0.8333, 0.3503], ["H", 1.0, 0.3333, 0.3503], ["Ga", 0.0088, 0.4996, 0.0018], ["Ga", 0.1725, 0.8374, 0.9999], ["Ga", 0.9971, 0.9963, 0.0003], ["Ga", 0.1658, 0.3194, 0.9975], ["Ga", 0.3364, 0.667, 0.0003], ["Ga", 0.3385, 0.1612, 1.0], ["Ga", 0.4986, 0.4981, 0.0005], ["Ga", 0.6669, 0.8279, 0.0014], ["Ga", 0.5062, 0.9953, 0.9995], ["Ga", 0.6729, 0.3393, 0.0002], ["Ga", 0.8413, 0.6681, 0.0029], ["Ga", 0.8327, 0.1674, 0.9982], ["N", 0.1708, 0.6694, 0.0143], ["N", 0.3423, 0.9993, 0.0139], ["N", 0.1693, 0.1584, 0.0141], ["N", 0.3281, 0.4937, 0.0128], ["N", 0.5031, 0.8303, 0.0151], ["N", 0.5026, 0.3322, 0.0134], ["N", 0.668, 0.6614, 0.0146], ["N", 0.8306, 0.0009, 0.0136], ["N", 0.6685, 0.1691, 0.0129], ["N", 0.8407, 0.5006, 0.0151], ["N", 0.006, 0.836, 0.0148], ["N", 0.0031, 0.3265, 0.0129], ["Ga", 0.1675, 0.6676, 0.0569], ["Ga", 0.3347, 0.0001, 0.0568], ["Ga", 0.1671, 0.1658, 0.0567], ["Ga", 0.3318, 0.4988, 0.0562], ["Ga", 0.5002, 0.8331, 0.0573], ["Ga", 0.5003, 0.333, 0.0567], ["Ga", 0.6664, 0.6658, 0.0573], ["Ga", 0.8329, 0.0007, 0.0567], ["Ga", 0.667, 0.1669, 0.0563], ["Ga", 0.8342, 0.4998, 0.0575], ["Ga", 0.0016, 0.8344, 0.0573], ["Ga", 0.0006, 0.3315, 0.0564], ["N", 0.0, 0.5, 0.0708], ["N", 0.1667, 0.8333, 0.0708], ["N", 0.0, 0.0, 0.0708], ["N", 0.1667, 0.3333, 0.0708], ["N", 0.3333, 0.6667, 0.0708], ["N", 0.3333, 0.1667, 0.0708], ["N", 0.5, 0.5, 0.0708], ["N", 0.6667, 0.8333, 0.0708], ["N", 0.5, 0.0, 0.0708], ["N", 0.6667, 0.3333, 0.0708], ["N", 0.8333, 0.6667, 0.0708], ["N", 0.8333, 0.1667, 0.0708], ["Ga", 0.0, 0.5, 0.1137], ["Ga", 0.1667, 0.8333, 0.1137], ["Ga", 0.0, 0.0, 0.1137], ["Ga", 0.1667, 0.3333, 0.1137], ["Ga", 0.3333, 0.6667, 0.1137], ["Ga", 0.3333, 0.1667, 0.1137], ["Ga", 0.5, 0.5, 0.1137], ["Ga", 0.6667, 0.8333, 0.1137], ["Ga", 0.5, 0.0, 0.1137], ["Ga", 0.6667, 0.3333, 0.1137], ["Ga", 0.8333, 0.6667, 0.1137], ["Ga", 0.8333, 0.1667, 0.1137], ["N", 0.1667, 0.6667, 0.1277], ["N", 0.3333, 1.0, 0.1277], ["N", 0.1667, 0.1667, 0.1277], ["N", 0.3333, 0.5, 0.1277], ["N", 0.5, 0.8333, 0.1277], ["N", 0.5, 0.3333, 0.1277], ["N", 0.6667, 0.6667, 0.1277], ["N", 0.8333, 1.0, 0.1277], ["N", 0.6667, 0.1667, 0.1277], ["N", 0.8333, 0.5, 0.1277], ["N", 0.0, 0.8333, 0.1277], ["N", 1.0, 0.3333, 0.1277], ["Ga", 0.1667, 0.6667, 0.1705], ["Ga", 0.3333, 1.0, 0.1705], ["Ga", 0.1667, 0.1667, 0.1705], ["Ga", 0.3333, 0.5, 0.1705], ["Ga", 0.5, 0.8333, 0.1705], ["Ga", 0.5, 0.3333, 0.1705], ["Ga", 0.6667, 0.6667, 0.1705], ["Ga", 0.8333, 1.0, 0.1705], ["Ga", 0.6667, 0.1667, 0.1705], ["Ga", 0.8333, 0.5, 0.1705], ["Ga", 0.0, 0.8333, 0.1705], ["Ga", 1.0, 0.3333, 0.1705], ["N", 0.0, 0.5, 0.1845], ["N", 0.1667, 0.8333, 0.1845], ["N", 0.0, 0.0, 0.1845], ["N", 0.1667, 0.3333, 0.1845], ["N", 0.3333, 0.6667, 0.1845], ["N", 0.3333, 0.1667, 0.1845], ["N", 0.5, 0.5, 0.1845], ["N", 0.6667, 0.8333, 0.1845], ["N", 0.5, 0.0, 0.1845], ["N", 0.6667, 0.3333, 0.1845], ["N", 0.8333, 0.6667, 0.1845], ["N", 0.8333, 0.1667, 0.1845], ["Ga", 0.0, 0.5, 0.2273], ["Ga", 0.1667, 0.8333, 0.2273], ["Ga", 0.0, 0.0, 0.2273], ["Ga", 0.1667, 0.3333, 0.2273], ["Ga", 0.3333, 0.6667, 0.2273], ["Ga", 0.3333, 0.1667, 0.2273], ["Ga", 0.5, 0.5, 0.2273], ["Ga", 0.6667, 0.8333, 0.2273], ["Ga", 0.5, 0.0, 0.2273], ["Ga", 0.6667, 0.3333, 0.2273], ["Ga", 0.8333, 0.6667, 0.2273], ["Ga", 0.8333, 0.1667, 0.2273], ["N", 0.1667, 0.6667, 0.2413], ["N", 0.3333, 1.0, 0.2413], ["N", 0.1667, 0.1667, 0.2413], ["N", 0.3333, 0.5, 0.2413], ["N", 0.5, 0.8333, 0.2413], ["N", 0.5, 0.3333, 0.2413], ["N", 0.6667, 0.6667, 0.2413], ["N", 0.8333, 1.0, 0.2413], ["N", 0.6667, 0.1667, 0.2413], ["N", 0.8333, 0.5, 0.2413], ["N", 0.0, 0.8333, 0.2413], ["N", 1.0, 0.3333, 0.2413], ["H", 0.3333, 1.0, 0.2636], ["H", 0.1667, 0.1667, 0.2636], ["H", 0.3333, 0.5, 0.2636], ["H", 0.5, 0.8333, 0.2636], ["H", 0.6667, 0.6667, 0.2636], ["H", 0.6667, 0.1667, 0.2636], ["H", 0.8333, 0.5, 0.2636], ["H", 0.0, 0.8333, 0.2636], ["H", 1.0, 0.3333, 0.2636], ["Al", 0.8058, 0.8032, 0.9428], ["O", 0.2641, 0.6566, 0.7613], ["O", 0.8816, 0.5021, 0.9181], ["O", 0.4147, 0.1845, 0.8718], ["O", 0.3246, 0.6703, 0.6548], ["Al", 0.2798, 0.9992, 0.9355], ["O", 0.6029, 0.5305, 0.7499], ["O", 0.6925, 0.9668, 0.7], ["N", 0.2767, 0.2924, 0.8516], ["O", 0.2615, 0.0325, 0.7015], ["Mg", 0.7921, 0.6986, 0.7372], ["Al", 0.5187, 0.5227, 0.7166], ["Al", 0.1993, 0.2577, 0.7358], ["O", 0.9598, 0.4788, 0.8632], ["O", 0.0181, 0.7745, 0.803], ["O", 0.1744, 0.2959, 0.6563], ["O", 0.917, 0.6327, 0.7533], ["O", 0.647, 0.935, 0.9159], ["Al", 0.5385, 0.1331, 0.8804], ["O", 0.538, 0.3786, 0.696], ["Al", 0.0388, 0.088, 0.9317], ["O", 0.8973, 0.0392, 0.8081], ["O", 0.8015, 0.0613, 0.866], ["O", 0.0479, 0.2066, 0.9056], ["Mg", 0.2621, 0.5898, 0.7217], ["O", 0.4589, 0.4998, 0.6547], ["O", 0.4525, 0.6729, 0.9128], ["Al", 0.9968, 0.6069, 0.8889], ["O", 0.9751, 0.9602, 0.6559], ["O", 0.8881, 0.1307, 0.752], ["Al", 0.0017, 0.1343, 0.779], ["Al", 0.4779, 0.6664, 0.6693], ["O", 0.7161, 0.774, 0.8668], ["Mg", 0.906, 0.9872, 0.7291], ["Al", 0.3043, 0.8714, 0.8784], ["N", 0.6878, 0.6222, 0.9187], ["Al", 0.9143, 0.2813, 0.7347], ["O", 0.9266, 0.7185, 0.8815], ["O", 0.0444, 0.0332, 0.8589], ["Mg", 0.1768, 0.6779, 0.9438], ["N", 0.249, 0.54, 0.8154], ["Al", 0.5017, 0.549, 0.9248], ["O", 0.8865, 0.9159, 0.9102], ["O", 0.1909, 0.929, 0.8654], ["O", 0.0266, 0.4961, 0.9616], ["Al", 0.9457, 0.104, 0.8435], ["Al", 0.3326, 0.3012, 0.9444], ["Mg", 0.8395, 0.2609, 0.868], ["Al", 0.6309, 0.2869, 0.7152], ["O", 0.6904, 0.639, 0.6973], ["O", 0.6503, 0.7904, 0.9609], ["O", 0.818, 0.6568, 0.6526], ["Al", 0.7536, 0.9225, 0.8886], ["O", 0.6802, 0.6912, 0.8038], ["Al", 0.3376, 0.8355, 0.7672], ["O", 0.4639, 0.4651, 0.9605], ["O", 0.5564, 0.1406, 0.6905], ["Al", 0.3706, 0.2279, 0.7926], ["N", 0.8374, 0.1862, 0.6578], ["O", 0.0014, 0.2817, 0.8408], ["Al", 0.334, 0.4423, 0.8274], ["N", 0.1916, 0.8593, 0.6583], ["Al", 0.7384, 0.6299, 0.8796], ["O", 0.686, 0.2034, 0.9058], ["Al", 0.6148, 0.5299, 0.7876], ["Al", 0.8676, 0.3751, 0.9445], ["O", 0.6508, 0.7896, 0.654], ["Al", 0.8043, 0.7892, 0.6731], ["Mg", 0.7066, 0.9069, 0.791], ["O", 0.4669, 0.9892, 0.8565], ["O", 0.3219, 0.3841, 0.7105], ["O", 0.3559, 0.1823, 0.6543], ["O", 0.4997, 0.9119, 0.7459], ["Al", 0.1153, 0.931, 0.7861], ["O", 0.7381, 0.2296, 0.7351], ["Al", 0.195, 0.32, 0.8858], ["Al", 0.6565, 0.0654, 0.6753], ["O", 0.6453, 0.0682, 0.7923], ["O", 0.9352, 0.8473, 0.7038], ["O", 0.0412, 0.0101, 0.763], ["Al", 0.3849, 0.0443, 0.6712], ["Al", 0.3541, 0.6182, 0.8799], ["O", 0.5426, 0.9802, 0.96], ["Al", 0.6695, 0.0877, 0.9335], ["O", 0.6697, 0.2243, 0.8472], ["N", 0.4654, 0.6641, 0.7092], ["Al", 0.6089, 0.7064, 0.8362], ["N", 0.3706, 0.3805, 0.9078], ["Al", 0.324, 0.0746, 0.7376], ["O", 0.4376, 0.4109, 0.8002], ["Al", 0.015, 0.2155, 0.6778], ["Al", 0.7169, 0.5042, 0.6774], ["Al", 0.9246, 0.6015, 0.7923], ["O", 0.9444, 0.9713, 0.9614], ["O", 0.5057, 0.2111, 0.8091], ["O", 0.3545, 0.1597, 0.9578], ["O", 0.4519, 0.5776, 0.8535], ["Al", 0.0925, 0.9303, 0.6815], ["O", 0.01, 0.508, 0.8041], ["Al", 0.9704, 0.5566, 0.7264], ["Al", 0.2351, 0.1008, 0.85], ["O", 0.3708, 0.8794, 0.8042], ["Al", 0.5904, 0.8364, 0.7257], ["O", 0.3961, 0.989, 0.9098], ["O", 0.165, 0.7212, 0.9028], ["O", 0.5036, 0.1669, 0.7444], ["O", 0.1993, 0.8553, 0.96], ["Al", 0.6101, 0.0959, 0.7569], ["N", 0.815, 0.4507, 0.7026], ["O", 0.4985, 0.9848, 0.6517], ["O", 0.8211, 0.2005, 0.9558], ["O", 0.7191, 0.3852, 0.9601], ["O", 0.0205, 0.4514, 0.7484], ["O", 0.2431, 0.9247, 0.7595], ["O", 0.3061, 0.207, 0.7552], ["Al", 0.3705, 0.7391, 0.8234], ["O", 0.165, 0.2522, 0.9587], ["O", 0.0705, 0.1494, 0.7082], ["N", 0.6294, 0.4678, 0.8594], ["Al", 0.768, 0.5405, 0.939], ["O", 0.3512, 0.6994, 0.9607], ["O", 0.3239, 0.7362, 0.8607], ["O", 0.1327, 0.6474, 0.7052], ["O", 0.7206, 0.3745, 0.6518], ["Al", 0.3544, 0.3306, 0.6735], ["Al", 0.0374, 0.9085, 0.8851], ["O", 0.19, 0.4728, 0.8778], ["O", 0.9882, 0.335, 0.6988], ["O", 0.7241, 0.8386, 0.748], ["Al", 0.1676, 0.6811, 0.6678], ["Al", 0.1388, 0.501, 0.7808], ["O", 0.553, 0.814, 0.8212], ["Al", 0.5137, 0.8103, 0.942], ["O", 0.7383, 0.479, 0.8008], ["O", 0.8538, 0.6877, 0.9625], ["Al", 0.876, 0.3751, 0.6721], ["Al", 0.0814, 0.4654, 0.8397], ["O", 0.2262, 0.081, 0.8097], ["O", 0.1409, 0.3131, 0.7681], ["Al", 0.4482, 0.357, 0.873], ["Al", 0.5331, 0.0618, 0.8211], ["O", 0.1447, 0.0152, 0.9176], ["Al", 0.6507, 0.3598, 0.831], ["O", 0.0219, 0.5222, 0.6525]]}, "structure_after_r2scan": {"lattice_angstrom": [[9.567, 5.524, 0.0], [-9.567, 5.524, 0.0], [0.0, 0.0, 45.702]], "sites_fractional": [["Ga", 0.0021, 0.5039, 0.6121], ["Ga", 0.168, 0.8423, 0.6162], ["Ga", 0.9962, 0.9954, 0.6152], ["Ga", 0.1656, 0.33, 0.6155], ["Ga", 0.3292, 0.6677, 0.613], ["Ga", 0.3355, 0.1702, 0.6132], ["Ga", 0.4967, 0.5026, 0.6137], ["Ga", 0.6654, 0.8303, 0.6136], ["Ga", 0.5002, 0.9987, 0.6117], ["Ga", 0.6713, 0.3376, 0.6134], ["Ga", 0.8331, 0.6637, 0.6126], ["Ga", 0.8318, 0.1696, 0.6166], ["N", 0.1678, 0.6743, 0.5998], ["N", 0.3346, 0.0037, 0.5996], ["N", 0.1642, 0.1633, 0.6006], ["N", 0.3282, 0.499, 0.6001], ["N", 0.4997, 0.8304, 0.5994], ["N", 0.5022, 0.3384, 0.6004], ["N", 0.6647, 0.6644, 0.5993], ["N", 0.8316, 0.0008, 0.6013], ["N", 0.6671, 0.1684, 0.5997], ["N", 0.8366, 0.502, 0.5981], ["N", 0.9995, 0.833, 0.5999], ["N", 0.0017, 0.3338, 0.6007], ["Ga", 0.1668, 0.6684, 0.5572], ["Ga", 0.3328, 0.0001, 0.5571], ["Ga", 0.1658, 0.1659, 0.5576], ["Ga", 0.3321, 0.4994, 0.5573], ["Ga", 0.5002, 0.8327, 0.5568], ["Ga", 0.5008, 0.3343, 0.5573], ["Ga", 0.6664, 0.6662, 0.5569], ["Ga", 0.8334, 0.0006, 0.558], ["Ga", 0.6676, 0.1674, 0.5573], ["Ga", 0.8338, 0.5005, 0.5564], ["Ga", 0.0005, 0.8335, 0.5575], ["Ga", 0.0003, 0.3328, 0.5578], ["N", 0.0, 0.5, 0.5431], ["N", 0.1667, 0.8333, 0.5431], ["N", 0.0, 0.0, 0.5431], ["N", 0.1667, 0.3333, 0.5431], ["N", 0.3333, 0.6667, 0.5431], ["N", 0.3333, 0.1667, 0.5431], ["N", 0.5, 0.5, 0.5431], ["N", 0.6667, 0.8333, 0.5431], ["N", 0.5, 0.0, 0.5431], ["N", 0.6667, 0.3333, 0.5431], ["N", 0.8333, 0.6667, 0.5431], ["N", 0.8333, 0.1667, 0.5431], ["Ga", 0.0, 0.5, 0.5003], ["Ga", 0.1667, 0.8333, 0.5003], ["Ga", 0.0, 0.0, 0.5003], ["Ga", 0.1667, 0.3333, 0.5003], ["Ga", 0.3333, 0.6667, 0.5003], ["Ga", 0.3333, 0.1667, 0.5003], ["Ga", 0.5, 0.5, 0.5003], ["Ga", 0.6667, 0.8333, 0.5003], ["Ga", 0.5, 0.0, 0.5003], ["Ga", 0.6667, 0.3333, 0.5003], ["Ga", 0.8333, 0.6667, 0.5003], ["Ga", 0.8333, 0.1667, 0.5003], ["N", 0.1667, 0.6667, 0.4863], ["N", 0.3333, 1.0, 0.4863], ["N", 0.1667, 0.1667, 0.4863], ["N", 0.3333, 0.5, 0.4863], ["N", 0.5, 0.8333, 0.4863], ["N", 0.5, 0.3333, 0.4863], ["N", 0.6667, 0.6667, 0.4863], ["N", 0.8333, 1.0, 0.4863], ["N", 0.6667, 0.1667, 0.4863], ["N", 0.8333, 0.5, 0.4863], ["N", 0.0, 0.8333, 0.4863], ["N", 1.0, 0.3333, 0.4863], ["Ga", 0.1667, 0.6667, 0.4434], ["Ga", 0.3333, 1.0, 0.4434], ["Ga", 0.1667, 0.1667, 0.4434], ["Ga", 0.3333, 0.5, 0.4434], ["Ga", 0.5, 0.8333, 0.4434], ["Ga", 0.5, 0.3333, 0.4434], ["Ga", 0.6667, 0.6667, 0.4434], ["Ga", 0.8333, 1.0, 0.4434], ["Ga", 0.6667, 0.1667, 0.4434], ["Ga", 0.8333, 0.5, 0.4434], ["Ga", 0.0, 0.8333, 0.4434], ["Ga", 1.0, 0.3333, 0.4434], ["N", 0.0, 0.5, 0.4294], ["N", 0.1667, 0.8333, 0.4294], ["N", 0.0, 0.0, 0.4294], ["N", 0.1667, 0.3333, 0.4294], ["N", 0.3333, 0.6667, 0.4294], ["N", 0.3333, 0.1667, 0.4294], ["N", 0.5, 0.5, 0.4294], ["N", 0.6667, 0.8333, 0.4294], ["N", 0.5, 0.0, 0.4294], ["N", 0.6667, 0.3333, 0.4294], ["N", 0.8333, 0.6667, 0.4294], ["N", 0.8333, 0.1667, 0.4294], ["Ga", 0.0, 0.5, 0.3866], ["Ga", 0.1667, 0.8333, 0.3866], ["Ga", 0.0, 0.0, 0.3866], ["Ga", 0.1667, 0.3333, 0.3866], ["Ga", 0.3333, 0.6667, 0.3866], ["Ga", 0.3333, 0.1667, 0.3866], ["Ga", 0.5, 0.5, 0.3866], ["Ga", 0.6667, 0.8333, 0.3866], ["Ga", 0.5, 0.0, 0.3866], ["Ga", 0.6667, 0.3333, 0.3866], ["Ga", 0.8333, 0.6667, 0.3866], ["Ga", 0.8333, 0.1667, 0.3866], ["N", 0.1667, 0.6667, 0.3726], ["N", 0.3333, 1.0, 0.3726], ["N", 0.1667, 0.1667, 0.3726], ["N", 0.3333, 0.5, 0.3726], ["N", 0.5, 0.8333, 0.3726], ["N", 0.5, 0.3333, 0.3726], ["N", 0.6667, 0.6667, 0.3726], ["N", 0.8333, 1.0, 0.3726], ["N", 0.6667, 0.1667, 0.3726], ["N", 0.8333, 0.5, 0.3726], ["N", 0.0, 0.8333, 0.3726], ["N", 1.0, 0.3333, 0.3726], ["H", 0.3333, 1.0, 0.3503], ["H", 0.1667, 0.1667, 0.3503], ["H", 0.3333, 0.5, 0.3503], ["H", 0.5, 0.8333, 0.3503], ["H", 0.6667, 0.6667, 0.3503], ["H", 0.6667, 0.1667, 0.3503], ["H", 0.8333, 0.5, 0.3503], ["H", 0.0, 0.8333, 0.3503], ["H", 1.0, 0.3333, 0.3503], ["Ga", 0.0058, 0.5005, 0.0016], ["Ga", 0.1698, 0.8385, 0.9999], ["Ga", 0.9942, 0.9975, 0.0], ["Ga", 0.163, 0.3208, 0.9977], ["Ga", 0.3335, 0.6684, 0.0002], ["Ga", 0.3353, 0.1622, 0.9996], ["Ga", 0.4958, 0.499, 0.0003], ["Ga", 0.664, 0.8293, 0.0012], ["Ga", 0.5037, 0.997, 0.9997], ["Ga", 0.6698, 0.3404, 0.0002], ["Ga", 0.8385, 0.6691, 0.0024], ["Ga", 0.8299, 0.1687, 0.9979], ["N", 0.168, 0.6703, 0.0143], ["N", 0.3398, 0.0008, 0.0139], ["N", 0.1668, 0.1591, 0.0141], ["N", 0.326, 0.4954, 0.013], ["N", 0.5008, 0.8316, 0.0152], ["N", 0.4996, 0.3329, 0.0134], ["N", 0.6655, 0.6626, 0.0145], ["N", 0.828, 0.0022, 0.0137], ["N", 0.6666, 0.1706, 0.0131], ["N", 0.8383, 0.5019, 0.015], ["N", 0.0032, 0.837, 0.0147], ["N", 0.0004, 0.3276, 0.013], ["Ga", 0.1672, 0.6677, 0.0568], ["Ga", 0.3345, 0.0003, 0.0566], ["Ga", 0.1668, 0.1657, 0.0565], ["Ga", 0.3315, 0.499, 0.0561], ["Ga", 0.5, 0.8332, 0.0572], ["Ga", 0.4999, 0.333, 0.0565], ["Ga", 0.6661, 0.6659, 0.0571], ["Ga", 0.8326, 0.0009, 0.0565], ["Ga", 0.6668, 0.167, 0.0562], ["Ga", 0.834, 0.5002, 0.0573], ["Ga", 0.0012, 0.8345, 0.057], ["Ga", 0.0002, 0.3316, 0.0562], ["N", 0.0, 0.5, 0.0708], ["N", 0.1667, 0.8333, 0.0708], ["N", 0.0, 0.0, 0.0708], ["N", 0.1667, 0.3333, 0.0708], ["N", 0.3333, 0.6667, 0.0708], ["N", 0.3333, 0.1667, 0.0708], ["N", 0.5, 0.5, 0.0708], ["N", 0.6667, 0.8333, 0.0708], ["N", 0.5, 0.0, 0.0708], ["N", 0.6667, 0.3333, 0.0708], ["N", 0.8333, 0.6667, 0.0708], ["N", 0.8333, 0.1667, 0.0708], ["Ga", 0.0, 0.5, 0.1137], ["Ga", 0.1667, 0.8333, 0.1137], ["Ga", 0.0, 0.0, 0.1137], ["Ga", 0.1667, 0.3333, 0.1137], ["Ga", 0.3333, 0.6667, 0.1137], ["Ga", 0.3333, 0.1667, 0.1137], ["Ga", 0.5, 0.5, 0.1137], ["Ga", 0.6667, 0.8333, 0.1137], ["Ga", 0.5, 0.0, 0.1137], ["Ga", 0.6667, 0.3333, 0.1137], ["Ga", 0.8333, 0.6667, 0.1137], ["Ga", 0.8333, 0.1667, 0.1137], ["N", 0.1667, 0.6667, 0.1277], ["N", 0.3333, 1.0, 0.1277], ["N", 0.1667, 0.1667, 0.1277], ["N", 0.3333, 0.5, 0.1277], ["N", 0.5, 0.8333, 0.1277], ["N", 0.5, 0.3333, 0.1277], ["N", 0.6667, 0.6667, 0.1277], ["N", 0.8333, 1.0, 0.1277], ["N", 0.6667, 0.1667, 0.1277], ["N", 0.8333, 0.5, 0.1277], ["N", 0.0, 0.8333, 0.1277], ["N", 1.0, 0.3333, 0.1277], ["Ga", 0.1667, 0.6667, 0.1705], ["Ga", 0.3333, 1.0, 0.1705], ["Ga", 0.1667, 0.1667, 0.1705], ["Ga", 0.3333, 0.5, 0.1705], ["Ga", 0.5, 0.8333, 0.1705], ["Ga", 0.5, 0.3333, 0.1705], ["Ga", 0.6667, 0.6667, 0.1705], ["Ga", 0.8333, 1.0, 0.1705], ["Ga", 0.6667, 0.1667, 0.1705], ["Ga", 0.8333, 0.5, 0.1705], ["Ga", 0.0, 0.8333, 0.1705], ["Ga", 1.0, 0.3333, 0.1705], ["N", 0.0, 0.5, 0.1845], ["N", 0.1667, 0.8333, 0.1845], ["N", 0.0, 0.0, 0.1845], ["N", 0.1667, 0.3333, 0.1845], ["N", 0.3333, 0.6667, 0.1845], ["N", 0.3333, 0.1667, 0.1845], ["N", 0.5, 0.5, 0.1845], ["N", 0.6667, 0.8333, 0.1845], ["N", 0.5, 0.0, 0.1845], ["N", 0.6667, 0.3333, 0.1845], ["N", 0.8333, 0.6667, 0.1845], ["N", 0.8333, 0.1667, 0.1845], ["Ga", 0.0, 0.5, 0.2273], ["Ga", 0.1667, 0.8333, 0.2273], ["Ga", 0.0, 0.0, 0.2273], ["Ga", 0.1667, 0.3333, 0.2273], ["Ga", 0.3333, 0.6667, 0.2273], ["Ga", 0.3333, 0.1667, 0.2273], ["Ga", 0.5, 0.5, 0.2273], ["Ga", 0.6667, 0.8333, 0.2273], ["Ga", 0.5, 0.0, 0.2273], ["Ga", 0.6667, 0.3333, 0.2273], ["Ga", 0.8333, 0.6667, 0.2273], ["Ga", 0.8333, 0.1667, 0.2273], ["N", 0.1667, 0.6667, 0.2413], ["N", 0.3333, 1.0, 0.2413], ["N", 0.1667, 0.1667, 0.2413], ["N", 0.3333, 0.5, 0.2413], ["N", 0.5, 0.8333, 0.2413], ["N", 0.5, 0.3333, 0.2413], ["N", 0.6667, 0.6667, 0.2413], ["N", 0.8333, 1.0, 0.2413], ["N", 0.6667, 0.1667, 0.2413], ["N", 0.8333, 0.5, 0.2413], ["N", 0.0, 0.8333, 0.2413], ["N", 1.0, 0.3333, 0.2413], ["H", 0.3333, 1.0, 0.2636], ["H", 0.1667, 0.1667, 0.2636], ["H", 0.3333, 0.5, 0.2636], ["H", 0.5, 0.8333, 0.2636], ["H", 0.6667, 0.6667, 0.2636], ["H", 0.6667, 0.1667, 0.2636], ["H", 0.8333, 0.5, 0.2636], ["H", 0.0, 0.8333, 0.2636], ["H", 1.0, 0.3333, 0.2636], ["Al", 0.7962, 0.8033, 0.9424], ["O", 0.2569, 0.6632, 0.7617], ["O", 0.8729, 0.5038, 0.9179], ["O", 0.4038, 0.1885, 0.8724], ["O", 0.3214, 0.6728, 0.6548], ["Al", 0.2693, 0.9995, 0.9353], ["O", 0.5946, 0.5317, 0.7501], ["O", 0.686, 0.967, 0.7], ["N", 0.2636, 0.2948, 0.8518], ["O", 0.2571, 0.0342, 0.7015], ["Mg", 0.7844, 0.7004, 0.7375], ["Al", 0.5122, 0.524, 0.7168], ["Al", 0.1932, 0.2598, 0.7356], ["O", 0.9495, 0.4844, 0.8628], ["O", 0.0044, 0.7781, 0.8036], ["O", 0.1705, 0.2974, 0.6563], ["O", 0.9093, 0.6354, 0.7535], ["O", 0.638, 0.9378, 0.9158], ["Al", 0.5287, 0.1379, 0.8805], ["O", 0.5331, 0.3797, 0.696], ["Al", 0.0265, 0.0862, 0.9313], ["O", 0.8892, 0.0437, 0.808], ["O", 0.7923, 0.0655, 0.866], ["O", 0.0381, 0.2101, 0.9066], ["Mg", 0.2553, 0.5943, 0.7226], ["O", 0.4548, 0.5012, 0.6547], ["O", 0.4431, 0.6753, 0.9129], ["Al", 0.9874, 0.6111, 0.8887], ["O", 0.9715, 0.957, 0.6556], ["O", 0.8789, 0.1309, 0.7516], ["Al", 0.9928, 0.135, 0.7786], ["Al", 0.4737, 0.6683, 0.6698], ["O", 0.7038, 0.776, 0.8671], ["Mg", 0.8981, 0.9884, 0.729], ["Al", 0.2953, 0.876, 0.8783], ["N", 0.6784, 0.6243, 0.9187], ["Al", 0.9094, 0.2851, 0.7354], ["O", 0.9158, 0.7216, 0.8817], ["O", 0.0329, 0.0361, 0.8592], ["Mg", 0.1695, 0.6793, 0.9434], ["N", 0.2378, 0.5441, 0.8156], ["Al", 0.4918, 0.5506, 0.9248], ["O", 0.8759, 0.9184, 0.9103], ["O", 0.181, 0.9326, 0.8653], ["O", 0.0192, 0.498, 0.9615], ["Al", 0.9362, 0.1087, 0.8434], ["Al", 0.3231, 0.3022, 0.9442], ["Mg", 0.8297, 0.2653, 0.8678], ["Al", 0.6262, 0.2898, 0.7158], ["O", 0.6844, 0.6395, 0.6974], ["O", 0.6427, 0.7926, 0.9609], ["O", 0.8127, 0.6565, 0.6527], ["Al", 0.7442, 0.926, 0.8883], ["O", 0.6671, 0.6936, 0.8038], ["Al", 0.3317, 0.8415, 0.7676], ["O", 0.4566, 0.4653, 0.9606], ["O", 0.5538, 0.1431, 0.691], ["Al", 0.3599, 0.2307, 0.7928], ["N", 0.8356, 0.1893, 0.6581], ["O", 0.9909, 0.2863, 0.841], ["Al", 0.3214, 0.4448, 0.8275], ["N", 0.1882, 0.8611, 0.6583], ["Al", 0.7274, 0.6325, 0.8794], ["O", 0.6756, 0.2064, 0.9062], ["Al", 0.6027, 0.5319, 0.7879], ["Al", 0.8606, 0.3773, 0.9442], ["O", 0.6468, 0.7897, 0.6541], ["Al", 0.7993, 0.7888, 0.6733], ["Mg", 0.6977, 0.9053, 0.7914], ["O", 0.4577, 0.9936, 0.8567], ["O", 0.3173, 0.3841, 0.7103], ["O", 0.354, 0.1845, 0.6543], ["O", 0.4935, 0.9157, 0.7462], ["Al", 0.1052, 0.9331, 0.7862], ["O", 0.7338, 0.2364, 0.7364], ["Al", 0.183, 0.3232, 0.8862], ["Al", 0.6538, 0.0688, 0.6757], ["O", 0.636, 0.0718, 0.7929], ["O", 0.9299, 0.8484, 0.7038], ["O", 0.0307, 0.0095, 0.763], ["Al", 0.3826, 0.0473, 0.6717], ["Al", 0.3424, 0.6209, 0.8802], ["O", 0.5363, 0.9823, 0.9602], ["Al", 0.6607, 0.0901, 0.9335], ["O", 0.6592, 0.2295, 0.8478], ["N", 0.4584, 0.6654, 0.7096], ["Al", 0.5964, 0.7073, 0.8365], ["N", 0.3597, 0.3831, 0.908], ["Al", 0.3174, 0.0769, 0.7378], ["O", 0.4251, 0.4134, 0.8004], ["Al", 0.0122, 0.2212, 0.6782], ["Al", 0.7114, 0.5047, 0.6777], ["Al", 0.9132, 0.6055, 0.7926], ["O", 0.9363, 0.9713, 0.9615], ["O", 0.4954, 0.2149, 0.8094], ["O", 0.3455, 0.1603, 0.9577], ["O", 0.4386, 0.5801, 0.8537], ["Al", 0.0879, 0.9306, 0.6817], ["O", 0.9993, 0.5133, 0.804], ["Al", 0.9647, 0.5608, 0.7267], ["Al", 0.2238, 0.1041, 0.8501], ["O", 0.3606, 0.8832, 0.8047], ["Al", 0.5833, 0.8386, 0.7261], ["O", 0.3865, 0.9907, 0.91], ["O", 0.1543, 0.7263, 0.9031], ["O", 0.4967, 0.1689, 0.7445], ["O", 0.1918, 0.8564, 0.9601], ["Al", 0.6048, 0.1002, 0.7574], ["N", 0.8101, 0.4533, 0.7028], ["O", 0.4966, 0.9896, 0.6518], ["O", 0.8134, 0.2028, 0.956], ["O", 0.7128, 0.3874, 0.9604], ["O", 0.0161, 0.4563, 0.7486], ["O", 0.2344, 0.9275, 0.7599], ["O", 0.298, 0.2082, 0.7553], ["Al", 0.3603, 0.7427, 0.8238], ["O", 0.1575, 0.2539, 0.9593], ["O", 0.0648, 0.1507, 0.708], ["N", 0.6173, 0.4715, 0.8594], ["Al", 0.7581, 0.5408, 0.9387], ["O", 0.3445, 0.7027, 0.9609], ["O", 0.3131, 0.7396, 0.861], ["O", 0.1267, 0.6511, 0.7053], ["O", 0.7176, 0.3762, 0.6519], ["Al", 0.3522, 0.3317, 0.6739], ["Al", 0.0277, 0.9107, 0.8847], ["O", 0.1781, 0.4762, 0.8791], ["O", 0.9832, 0.3381, 0.6994], ["O", 0.7164, 0.8394, 0.7481], ["Al", 0.1643, 0.6835, 0.6681], ["Al", 0.1302, 0.5093, 0.7812], ["O", 0.5424, 0.8171, 0.8218], ["Al", 0.5064, 0.8131, 0.9419], ["O", 0.7276, 0.4827, 0.8011], ["O", 0.8448, 0.6881, 0.9622], ["Al", 0.8726, 0.3786, 0.6727], ["Al", 0.0692, 0.4697, 0.8392], ["O", 0.2153, 0.0835, 0.8097], ["O", 0.1317, 0.312, 0.7676], ["Al", 0.4361, 0.3603, 0.8728], ["Al", 0.523, 0.0658, 0.8213], ["O", 0.134, 0.0155, 0.9177], ["Al", 0.6399, 0.3638, 0.8313], ["O", 0.0193, 0.524, 0.6527]]}, "definitions": "The barrier for holes is the channel's valence edge less the insulator's, and that for electrons is the insulator's conduction edge less the channel's. By our own rule, the glass's valence edge passes over one filled level for every 20 anions, which in oxides usually puts it 0.2 to 0.7 eV under the highest, and with nitrogen can put it further. Its conduction edge passes over up to as many empty levels that are spread over fewer than ten atoms.", "run_times": ["r²SCAN and HSE06 on the channel's crystal (4 atoms): 11 s on 16 vCPUs (Intel Xeon).", "melt, quench and vibrations of the glass with PET-MAD, 6 runs (124 atoms): 2,934 to 4,886 s each on 4 vCPUs (AMD EPYC).", "r²SCAN relaxation of the glass in the DFT code, 6 runs (124 atoms): 130 to 419 s each on 16 vCPUs (Intel Xeon).", "levels of the glass in the DFT code, once with HSE06 and twice with dielectric-dependent PBE0, 6 runs (124 atoms): 230 to 488 s each on 16 vCPUs (Intel Xeon).", "melt and quench of the insulator on the channel with PET-MAD, 10 runs (312 atoms): 1,017 to 2,799 s each on 16 vCPUs (AMD EPYC, Intel Xeon).", "r²SCAN relaxation of the stack in the DFT code, 10 runs (402 atoms): 338 to 903 s each on 16 vCPUs (Intel Xeon)."]}